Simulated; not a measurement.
{"formula": "Cr", "space_group": "Im-3m", "property": "dilute substitutional solute", "of": {"solute": "Mg"}, "method": {"name": "r²SCAN supercell, relaxed in a fixed cell and corrected for its strain", "program": "dft", "known_error": "In pure non-magnetic metals, plain r²SCAN missed 22 measured heats of solution by 0.13 eV on average and up to 0.5, 32 changes of volume by 0.6 Å³ and up to 3.8, with transition metals' the worst, and 18 bindings with a vacancy by 0.07 eV and up to 0.2, and all three heats at saturation were 0.3 to 0.7 eV too high; no magnet was checked in this functional."}, "notes": ["One atom of Mg took the place of one of Cr in an antiferromagnetic supercell of 64 atoms that repeats every 10.3 Å, and the atoms were relaxed in the fixed cell.", "No site between the atoms was calculated. Each relaxation kept its starting symmetry, so a lower form with less would have been missed. Zero-point motion and the entropy of vibrations are left out.", "The remaining notes are on the crystal's structure and ground state.", "r²SCAN can give a metal moments that are too large, or that the real one lacks, and can choose the wrong order.", "r²SCAN's large moments on Cr made several metals' volumes over 5% too large in our tests."], "caution": "Some of these results are doubtful; see the notes after them.", "structure": {"cell": {"a": 2.961}, "sites": [["Cr", "2a", 0, 0, 0]], "relaxed_in": "r²SCAN", "starting_structure": "a measured one from the Crystallography Open Database"}, "values": {"replaces": "Cr", "heat_of_solution_from_its_element_eV": 1.09, "heat_of_solution_at_saturation_eV": 1.09, "change_of_volume_Å3_per_solute_atom": 9.1}, "ground_state": {"method": "r²SCAN", "program": "dft", "energy_above_hull_meV_per_atom": 0, "magnetic_order": "antiferromagnetic"}, "notes_on_the_results": {"notes": ["Its heat of solution is 1.09 eV, counted from hcp Mg (space group P6_3/mmc). None of the compounds of Mg that were calculated would form first, so the heat at saturation is the same. The higher that is, the less dissolves.", "Relaxing moves the nearest atoms: 14 Cr by 0.03 Å outwards on average. By the cell's stress and the host's bulk modulus, each atom of Mg would swell the crystal by 9.1 Å³, or 70% of a mean atom's volume. For the fixed cell's strain, 0.02 eV has been taken off its energy there. For so large a misfit, larger cells changed the heats by up to 0.2 eV in our tests. The Mg has next to no moment.", "The remaining notes are on the crystal's structure and ground state.", "Its volume ends 8% larger than in the measured structure from which it began, which is beyond the usual error.", "Learned potentials relaxed some other structures of this formula and put them higher, and DFT didn't calculate them, so one may still be lower."]}, "run_times": {"this_property": ["Choice of a supercell: 4 s on 16 vCPUs (AMD EPYC).", "r²SCAN single point, 3 runs (2 atoms, 6,912 k-points, spin-polarised): 6 to 7 s each on 4 vCPUs (AMD EPYC), summing to 19 s.", "r²SCAN single point (64 atoms, 6×6×6 k-mesh, spin-polarised): 99 s on 16 vCPUs (AMD EPYC).", "r²SCAN relaxation in a fixed cell, 2 runs (64 atoms, 3×3×3 k-mesh, spin-polarised): 26 s (3 steps) and 51 s (4 steps) on 16 vCPUs (AMD EPYC).", "Together these used 49 vCPU-minutes.", "Its runs, timed or not, include those on the perfect crystal, but not any shared ones behind its elements' energies and its competing phases."]}}